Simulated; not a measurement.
{"formula": "CsEu(SO4)2", "space_group": "P-3", "property": "magnetic ground state among collinear orders", "method": {"name": "r²SCAN", "program": "dft", "known_error": "On compounds whose moments are Eu's in our tests, it told rightly whether a magnet has a net moment or is an antiferromagnet in 40 of 65, gave a net moment to 25 of the 51 antiferromagnets, and gave moments to all 6 that have no magnetic order. Its competing phases and elements may have used any of our builds. Put on one zero, their energies agreed within 0.13 meV per atom in nine of ten, but about one magnetic run in fifty ended in another state."}, "notes": ["The moments are spins alone, and a site's is that within a sphere whose radius is about 0.4 of its atom's shortest bond.", "r²SCAN puts Eu's filled 4f levels too high, which narrows the gap of a compound of divalent Eu or closes it, and its volume can be 5% too small. It also binds trivalent Eu too weakly, by about 0.6 eV for each Eu atom beyond its usual error, in our test against measurement.", "Beside the open 4f shell of trivalent Ce, Eu or Yb, the gap in r²SCAN usually opens at the 4f levels, and was 4 to 8 times too narrow in our tests on five oxides."], "caution": "Some of these results are doubtful; see the notes after them.", "structure": {"cell": {"a": 5.382, "c": 8.744}, "sites": [["Cs", "1a", 0, 0, 0], ["Eu", "1b", 0, 0, 0.5], ["S", "2d", "1/3", "2/3", 0.2803], ["O", "2d", "1/3", "2/3", 0.1144], ["O", "6g", 0.1115, 0.3821, 0.3401]], "relaxed_in": "r²SCAN", "starting_structure": "a guess, made by putting other elements into another crystal's structure, and relaxing or resizing it with learned potentials"}, "values": {"magnetic_order": "ferromagnetic", "kind_of_order_is_decided_in_this_method": false, "net_moment_μB_per_formula_unit": 6.0, "magnetisation_T": 0.32, "site_moments_μB": {"Eu": 5.98}, "list_of_orders": [{"order": "parallel spins", "energy_meV_per_magnetic_atom": 0}, {"order": "spins opposed in none of the Eu–Eu pairs at 5.38 Å and all at 8.74 Å", "energy_meV_per_magnetic_atom": 0.0}, {"order": "spins opposed in 2/3 of the Eu–Eu pairs at 5.38 Å and all at 8.74 Å", "energy_meV_per_magnetic_atom": 0.7}, {"order": "spins opposed in 2/3 of the Eu–Eu pairs at 5.38 Å and none at 8.74 Å", "energy_meV_per_magnetic_atom": 0.7}]}, "ground_state": {"method": "r²SCAN", "program": "dft", "energy_above_hull_meV_per_atom": 0}, "notes_on_the_results": {"notes": ["By their coarse meshes of k-points, the list's energies can be several meV off.", "The lowest orders that were compared lie within 1 meV per magnetic atom of each other, so in this method the crystal would order only below about 10 K, if at all, unless other pairs of spins couple more strongly.", "Its Eu has a moment of about 6 μB, which marks it as trivalent, or nearly so. The real trivalent ion has no moment in its ground state, since its orbital moment, which is left out here, cancels its spin. r²SCAN also puts its one empty majority-spin 4f level at or just above the Fermi level, which closes any real gap or makes it far too narrow.", "The magnetic order is undecided, since the lowest states are too close to rank with confidence. One of them has opposed spins and no net moment, and the values are for another.", "This is the lowest state found from four collinear starts. The list's distances and energies, per Eu, are from rougher runs with fewer k-points, on the structure relaxed from parallel spins. With the full k-points, and relaxed only where that promised a gain, the best other state lies within 0.1 meV per Eu of it. In the rougher runs, an opposed order at +0.7 meV per Eu has a gap in r²SCAN that is 0.11 eV wider than parallel spins'."]}}